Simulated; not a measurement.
{"formula": "Au3Ge2Sb2", "space_group": "C2/m", "property": "plasma frequency and Fermi velocity", "method": {"name": "r²SCAN", "program": "The DFT code and BoltzTraP2 26.3.1", "known_error": "In our tests on 28 metals, its plasma frequencies missed the measured ones by 13% in the median and were mostly too high, most of all in the magnets Fe and FeSn, at 1.7 and 2.6 times the measured."}, "notes": ["BoltzTraP2 interpolated the bands from 5402 irreducible k-points. The sums over the Fermi surface are at 300 K, without spin–orbit coupling. The plasma frequency is Drude's, unscreened. All electrons are taken to have one mean free path λ, which isn't calculated. Correlations that make electrons heavier are left out."], "values": {"plasma_frequency_eV": 5.89, "rms_fermi_velocity_1e5_m_per_s": 9.31, "resistivity_times_mean_free_path_1e-16_ohm_m2": 14.0, "lowest_plasma_frequency_eV": 4.08, "highest_plasma_frequency_eV": 7.43, "resistivity_times_mean_free_path_along_best_axis_1e-16_ohm_m2": 9.8, "resistivity_times_mean_free_path_along_worst_axis_1e-16_ohm_m2": 24.7}, "structure": {"cell": {"a": 12.969, "b": 4.334, "c": 5.672, "beta": 90.13}, "sites": [["Au", "2a", 0, 0, 0], ["Au", "4i", 0.3185, 0, 0.5253], ["Ge", "4i", 0.0885, 0, 0.413], ["Sb", "4i", 0.3649, 0, 0.0298]], "relaxed_in": "r²SCAN", "starting_structure": "a calculated one from the Alexandria database"}, "ground_state": {"method": "r²SCAN", "program": "dft", "energy_above_hull_meV_per_atom": 90, "magnetic_order": "none"}, "notes_on_the_results": {"notes": ["The plasma frequency is 7.43 eV along c, 5.67 along b and 4.08 along a, with a root mean square of 5.89. On their own k-mesh, these sums have 0.35 states per eV and atom at the Fermi level.", "The resistivity times λ is 9.80 × 10⁻¹⁶ Ω m² along c, 13.9 along b and 24.7 along a, with a harmonic mean of 14.0.", "The remaining notes are on the crystal's structure and ground state.", "The crystal's relaxation began in space group P-1 with 7 atoms in the primitive cell, and ended within 0.03 Å of the higher symmetry of space group C2/m."]}, "run_times": {"this_property": ["r²SCAN single point with band energies, 11 runs (7 atoms, 320 k-points): from 11 s (bands at 218 k-points) to 30 s (bands at 1,351 k-points) on 16 vCPUs (AMD EPYC), summing to 3.6 min.", "BoltzTraP2, band interpolation and Boltzmann transport, 3 runs (7 atoms, 6 bands): from 12 s (218 irreducible k-points) to 25 s (1,732 irreducible k-points) on 4 vCPUs (Intel Xeon), summing to 53 s.", "BoltzTraP2, band interpolation and Boltzmann transport (7 atoms, 6 bands, 5,402 irreducible k-points): 80 s on 32 vCPUs (AMD EPYC).", "Together these used 1.7 vCPU-hours."]}}